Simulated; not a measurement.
{"formula": "Ti3Mo2In", "space_group": "P4/mmm", "property": "optical response and colour of a metal", "method": {"name": "r²SCAN", "program": "dft", "known_error": "In our tests on 21 metals, its reflectance near 633 nm missed the measured one by 4 percentage points in the median, but by 19 to 28 in copper, TiN and AuAl₂, and in an earlier test by 38 in VN."}, "notes": ["The spectrum is that of independent particles, without local fields or spin–orbit coupling. The free electrons' damping isn't calculated, but taken as 0.1 eV. The transitions between bands are smeared by 0.1 eV, and their lifetimes, which would smooth peaks and dips, are left out.", "A reflectance is a flat surface's at normal incidence, and the colour is that of its mirror reflection in daylight. They and ε are means over polarisations. The film is free-standing and has that mean ε, and the sunlight is AM1.5G. The sphere is far smaller than the wavelength, and a value for a range is a mean over photon energy. The dip is the lowest clear local minimum from 390 to 750 nm, and its place is only rough.", "The lowest plasmon is taken as the first energy at which ε₁ rises through zero with an ε₂ under 2, or under 5 if that zero is sharp. The strongest peak of energy loss can lie far higher. Over 8 eV ε₁ often grazes zero, so the plasmon can be many eV wide, and another zero could have counted. Its energy hasn't been tested against measurement."], "structure": {"cell": {"a": 3.255, "c": 9.588}, "sites": [["Ti", "1a", 0, 0, 0], ["Ti", "2g", 0, 0, 0.3042], ["Mo", "2h", 0.5, 0.5, 0.1653], ["In", "1d", 0.5, 0.5, 0.5]], "relaxed_in": "r²SCAN", "starting_structure": "a calculated one from the Alexandria database"}, "values": {"unscreened_plasma_energy_of_free_electrons_eV": 4.68, "least_unscreened_plasma_energy_over_polarisations_eV": 2.02, "polarisation_of_plasmon_and_onset": "across c", "lowest_plasmon_eV": 11.63, "interband_onset_eV": null, "reflectance_percent": {"450 nm": 52, "550 nm": 52, "633 nm": 55, "650 nm": 55}, "permittivity_at_633_nm": {"ε1": 2.3, "ε2": 24}, "dip_in_reflectance": {"wavelength_nm": 410, "reflectance_percent": 50}, "interband_ε2": {"0.5 eV": 60, "0.75 eV": 35, "1 eV": 30, "1.25 eV": 27, "1.5 eV": 27, "2 eV": 23, "3 eV": 19, "5 eV": 12}, "colour_CIELAB": {"L*": 78, "a*": 1, "b*": 0, "C*": 1}, "sunlight_absorbed_by_an_opaque_piece_percent": 41, "daylight_through_a_10_nm_film_percent": 20, "width_of_hyperbolic_range_eV": 0.13, "absorption_of_a_small_sphere_in_water_um2_per_um3": {"400 to 700 nm": 11, "700 to 1350 nm": 4.6}, "mean_interband_ε2_from_800_to_2500_nm": 33}, "ground_state": {"method": "r²SCAN", "program": "dft", "energy_above_hull_meV_per_atom": 39, "magnetic_order": "none"}, "notes_on_the_results": {"notes": ["The free electrons' plasma energy is 4.68 eV (5.6 across c and 2.0 along c). The plasmon is given for light polarised across c, where the crystal conducts best. That polarisation's ε₁ first rises through zero at 1.71 eV, but with an ε₂ of 23 that is too damped to count as a plasmon. The lowest zero that is sharp, or has little loss, is the plasmon at 11.63 eV.", "Up to 8 eV, the mean ε₂ of the transitions between bands has a local peak of 23 at 3.6 eV. For light polarised across c, the ε₂ of the transitions between bands is already over 1 at 0.3 eV, the lowest energy that is looked at, so no onset is given. A clear window, in which it stays under 1 just above the plasmon, is looked for only where the plasmon lies under 5 eV.", "At 633 nm, by axis, ε is 3.9 + 21i across c and −0.95 + 31i along c. Depending on the polarisation, it reflects 51% across c and 61% along c, a contrast of 10 points.", "The absorption of a small sphere of it in water has no strong, clear peak between 0.5 and 5 eV, but rises to 39 μm² per μm³ by 5 eV. The sphere's plasmon needs ε₁ near −3.5 and a small ε₂.", "From 0.31 eV to 0.44 eV the crystal is hyperbolic: ε₁ is negative for one polarisation and positive for another, and in both larger in size than ε₂. The loss matters least at 0.36 eV, where ε is −182 + 140i across c and 55 + 46i along c. Its lower end is set by the positive ε₁, and just beyond it ε is 41 + 44i along c. Its upper end is set by the positive ε₁, and just beyond it ε is 59 + 60i along c."]}, "run_times": {"this_property": ["r²SCAN single point with independent-particle optics (6 atoms, 588 k-points, 147-point k-mesh for the optics, 96 bands, k·p interpolation between the k-points): 40 s on 4 vCPUs (AMD EPYC)."]}}